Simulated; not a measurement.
{"formula": "ZnSc2GeO6", "space_group": "R3", "property": "band gap under pressure", "method": {"name": "r²SCAN, from cells of slightly less and more volume with the shape and atoms relaxed, at 0 K", "program": "dft", "known_error": "In our tests of r²SCAN on nine mostly stiff crystals without moments, the gap's dE/d ln V was on average 1.0 eV from the measured one and its dE/dP 7 meV per GPa, though a soft crystal's error per GPa can be many times that."}, "notes": ["The remaining notes are on the crystal's structure and ground state.", "The gap in r²SCAN is typically 20 to 30% too narrow, by our tests."], "caution": "Some of these results are doubtful; see the notes after them.", "values": {"gap_slope_with_pressure_meV_per_GPa": null, "gap_slope_with_log_volume_eV": null, "least_direct_gap_slope_with_log_volume_eV": -7.62, "hydrostatic_bulk_modulus_GPa": 143}, "structure": {"cell": {"a": 5.185, "c": 13.893}, "sites": [["Zn", "3a", 0, 0, 0], ["Sc", "3a", 0, 0, 0.2218], ["Sc", "3a", 0, 0, 0.729], ["Ge", "3a", 0, 0, 0.5212], ["O", "9b", 0.0349, 0.3376, 0.1233], ["O", "9b", 0.0447, 0.6617, 0.2818]], "relaxed_in": "r²SCAN", "starting_structure": "a calculated one from the Alexandria database"}, "ground_state": {"method": "r²SCAN", "program": "dft", "energy_above_hull_meV_per_atom": 63, "band_gap_eV": 4.13, "magnetic_order": "none"}, "notes_on_the_results": {"notes": ["With 2% less and more volume (steps of 0.02 in ln V), and the shape and atoms relaxed, the pressure changes by +3.27 and −2.46 GPa, which is a bulk modulus of 143 GPa. Each 1% of volume changes a by 0.22% and c by 0.55%.", "The r²SCAN gap changes by +154 meV when squeezed and by −137 meV when stretched. Those make no single slope. The squeezed side alone gives a dE/d ln V of −7.69 eV and the stretched side −6.85, and neither counts as a result.", "The least direct gap changes by +160 meV when squeezed and by −145 meV when stretched, so its dE/d ln V is −7.62 eV and its dE/dP is 53.1 meV per GPa."]}, "run_times": {"this_property": ["r²SCAN relaxation in a fixed cell, 5 runs (10 atoms, 7×7×7 k-mesh): from 9 s (1 step) to 17 s (6 steps) on 16 vCPUs (AMD EPYC), summing to 62 s.", "r²SCAN single point with band energies, 3 runs (10 atoms, 98 k-points): from 7 s (bands at 42 k-points) to 8 s (bands at 52 k-points) on 4 vCPUs (Intel Xeon), summing to 22 s.", "Together these used 18 vCPU-minutes."]}}